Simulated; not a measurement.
{"formula": "Cu2In2TeS3", "space_group": "C2", "property": "point defect", "of": {"defect": "F on Te's site"}, "method": {"name": "HSE06 supercell at one k-point, with the atoms held where r²SCAN left them after a search in PBEsol, and corrected for its size", "program": "VASP 6.6.1, with our DFT code for the band gap and the permittivities, and pydefect 0.10.1 for the correction"}, "notes": ["Charges from +1 to −1 were calculated, in a supercell of 48 atoms whose images lie 10.7 Å apart. There, at one mean-value k-point, away from Γ, VASP relaxed nine defect structures with PBEsol, and then, with r²SCAN, the best at each charge that the defect held. A relaxation stops, often at its first step in the second functional, once it is predicted to gain under 4 meV more in the first or 8 meV in the second, and that gain is counted. One that runs out of steps may have up to 50 meV left. The size correction (after Kumagai and Oba) uses a static permittivity of 11.4 to 12.5 by axis, from our DFT code's perturbation theory with r²SCAN. That functional gives this crystal a direct gap of only 0.34 eV, so the permittivity is a rough one, from a coarse k-mesh that avoids the points of high symmetry.", "Only the nearest neighbours are listed, so longer bonds may be left out.", "A shallow level's depth isn't the hybrid's own, since the model takes its mass and permittivity from the study in r²SCAN.", "The remaining notes are on the crystal's structure and ground state.", "r²SCAN puts Cu's and Ag's filled d levels too high, so such a compound's gap is typically 0.6 to 1.1 eV too narrow, and can close."], "values": {"host_band_gap_eV": 1.04, "stable_charges": [1, 0], "transition_levels": [{"charges": "+1/0", "above_valence_band_eV": 1.03, "below_conduction_band_eV": 0.01, "kind": "shallow donor"}]}, "structure": {"cell": {"a": 12.778, "b": 5.715, "c": 5.678, "beta": 116.22}, "sites": [["Cu", "4c", 0.1382, 0, 0.415], ["In", "4c", 0.1297, 0.4597, 0.8648], ["Te", "2a", 0, 0.7695, 0], ["S", "2b", 0, 0.1974, 0.5], ["S", "4c", 0.2498, 0.7282, 0.7255]], "relaxed_in": "r²SCAN", "starting_structure": "a calculated one from the Open Quantum Materials Database"}, "ground_state": {"method": "r²SCAN", "program": "our DFT code", "energy_above_hull_meV_per_atom": 29, "magnetic_order": "none"}, "notes_on_the_results": {"notes": ["VASP then ran HSE06 on two of the defect's structures and on the perfect cell, with the atoms held. Those are the states that were stable in r²SCAN or might become so, and the hybrid hasn't tested any other charge. The valence-band top is the perfect cell's highest level, moved by r²SCAN's step from its k-point to the true top, and the gap of 1.0 eV is HSE06's by our DFT code. These values leave out spin–orbit coupling, which narrows the ground state's gap by 0.02 eV.", "As the Fermi level rises through the gap, the defect's charge goes from +1 to 0. (+1/0) is shallow: no deeper state of its electron was found, and a hydrogen-like model with a calculated band mass of 0.11 free-electron masses binds it by roughly 0.01 eV. No negative state was found to be stable in the gap (though the crossing (+1/−1) lies only 0.05 eV inside the conduction band).", "Counting from the valence-band top, the study from r²SCAN's energies, in the same gap, has (+1/−1) at 0.98 eV.", "At a charge of +1, it has 2 In at 2.17 Å, where Te had 2 Cu at 2.59 Å and 2 In at 2.76 Å (of which 2 Cu are now 3.58 Å away), and lies 1.0 Å off the site."], "on_the_method": {"known_error": "Twenty donors' levels were 0.13 eV from measured ones on average, but the eight deeper than 0.1 eV were 0.3 off and the worst 1.2."}}, "run_times": {"this_property": ["Our DFT code, r²SCAN single point (8 atoms, 48 k-points): 7 s on 4 vCPUs (Intel Xeon 6975P-C).", "Our DFT code, HSE06 single point (8 atoms, 75 k-points): 71 s on 16 vCPUs (AMD EPYC).", "Our DFT code, r²SCAN single point with band energies (8 atoms, 5×5×5 k-mesh, bands at 4 k-points): 12 s on 4 vCPUs (AMD EPYC).", "Our DFT code, r²SCAN DFPT permittivity and Born charges with their ground state (8 atoms, 48 k-points): 5.6 min on 4 vCPUs (Intel Xeon 6975P-C).", "Our DFT code, r²SCAN DFPT Γ-point phonons with their ground state (8 atoms, 48 k-points): 58 min on 4 vCPUs (Intel Xeon 6975P-C).", "pydefect, finite-size charge corrections, 13 runs: 2 to 3 s each on 4 vCPUs, summing to 29 s.", "Its runs, timed or not, include those on the perfect crystal, and the semilocal search for the defect's structures."]}}